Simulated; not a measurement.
{"formula": "Sc4CoBi", "space_group": "C2/c", "property": "Bader charges", "method": {"name": "r²SCAN, with Bader's analysis of the density", "program": "our DFT code", "known_error": "In our tests on over 100 crystals, our DFT code's and VASP's mean charges of an element differed by 0.01 e in the median, and by about 0.3 e at most, in perchlorates, where our DFT code's match a calculation with all the electrons."}, "notes": ["A Bader charge is not an oxidation state: in a salt it's usually smaller, and in an alloy it also counts how the atoms share the space.", "Our own script averages the atoms' charges, and gives any maximum of the density on a bond between two like atoms of a non-metal or metalloid to those atoms.", "Electrons between the atoms, as in an electride, count as an atom's unless the density has a maximum there.", "The values leave out spin–orbit coupling.", "The remaining notes are on the crystal's structure and ground state.", "r²SCAN puts the magnetic metals Cr, Fe and Co too low in energy beside many of their compounds, so one that has been made can seem unstable, most of all where that element is among its competing phases."], "caution": "The crystal's structure or ground state is in some doubt; see the notes after the results.", "structure": {"cell": {"a": 8.368, "b": 12.502, "c": 5.614, "beta": 112.78}, "sites": [["Sc", "8f", 0.1063, 0.1632, 0.0664], ["Sc", "8f", 0.2298, 0.4286, 0.3554], ["Co", "4e", 0, 0.9998, 0.25], ["Bi", "4e", 0, 0.6291, 0.25]], "relaxed_in": "r²SCAN", "starting_structure": "a calculated one from the Alexandria database"}, "values": {"mean_charges_e": {"Sc": 1.22, "Co": -2.8, "Bi": -2.07}, "mean_basin_volumes_Å3": {"Sc": 15.6, "Co": 28.7, "Bi": 44.2}}, "ground_state": {"method": "r²SCAN", "program": "our DFT code", "energy_above_hull_meV_per_atom": 40, "magnetic_order": "ferromagnetic", "kind_of_order_is_decided_in_this_method": false}, "notes_on_the_results": {"notes": ["The remaining notes are on the crystal's structure and ground state.", "The magnetic order is undecided, since the lowest states are too close to rank with confidence. DFT often gives a metal weak moments that the real one lacks, so this one's may not be real."]}, "run_times": {"this_property": ["Our DFT code, r²SCAN single point with Bader charges (12 atoms, 320 k-points, spin-polarised): 2.6 min on 16 vCPUs (AMD EPYC)."]}}